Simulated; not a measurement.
{"formula": "Si2Se", "space_group": "Cmcm", "property": "Raman spectrum", "method": {"name": "harmonic modes at Γ, from force constants by displacements in r²SCAN+rVV10", "program": "The DFT code, with our own scripts for the modes and their symmetries", "known_error": "In our tests on 8 metals, half of 23 measured Raman lines were met within 2.1%, but three were 13 to 15% off."}, "notes": ["Only a few kinds of bond are examined in naming a mode's motion, so it may also stretch others.", "The lines' areas aren't calculated.", "The k-points can move a metal's low modes far: in our tests a denser mesh raised one by half in one metal, and made a large imaginary one real in another."], "caution": "Some of these results are doubtful; see the notes after them.", "structure": {"cell": {"a": 3.909, "b": 19.45, "c": 3.606}, "sites": [["Si", "4c", 0, 0.0371, 0.25], ["Si", "4c", 0, 0.6048, 0.25], ["Se", "4c", 0, 0.3201, 0.25]], "relaxed_in": "r²SCAN+rVV10", "starting_structure": "a calculated one from the Alexandria database"}, "values": {"lines_allowed_by_symmetry": 9, "strongest_line_cm-1": null, "strongest_line_percent_of_area": null, "strongest_line_efficiency_1e-9_per_cm_per_sr": null, "total_efficiency_1e-9_per_cm_per_sr": null, "lines": [{"frequency_cm-1": 61, "symmetry": "B1g", "kinetic_energy_and_motion": "Se 99%"}, {"frequency_cm-1": 85, "symmetry": "B1g", "kinetic_energy_and_motion": "Si 99%"}, {"frequency_cm-1": 92, "symmetry": "B3g", "kinetic_energy_and_motion": "Se 77%, Si 23%"}, {"frequency_cm-1": 126, "symmetry": "Ag", "kinetic_energy_and_motion": "Se 84%, Si 16%"}, {"frequency_cm-1": 349, "symmetry": "B3g", "kinetic_energy_and_motion": "Si 77%, Se 23%; stretches Si–Se"}, {"frequency_cm-1": 426, "symmetry": "Ag", "kinetic_energy_and_motion": "Si 86%; stretches Si–Se"}, {"frequency_cm-1": 504, "symmetry": "B3g", "kinetic_energy_and_motion": "Si 100%; stretches Si–Si"}, {"frequency_cm-1": 521, "symmetry": "B1g", "kinetic_energy_and_motion": "Si 100%; stretches Si–Si"}, {"frequency_cm-1": 530, "symmetry": "Ag", "kinetic_energy_and_motion": "Si 98%; stretches Si–Si"}], "optical_modes_by_where_symmetry_allows_them": {"Raman": "3Ag + 3B1g + 3B3g", "infrared": "2B1u + 2B2u + 2B3u"}}, "ground_state": {"method": "r²SCAN+rVV10", "program": "dft", "energy_above_hull_meV_per_atom": 53, "magnetic_order": "none"}, "notes_on_the_results": {"notes": ["In r²SCAN+rVV10 the crystal has no gap, so any laser would be in resonance.", "A separate calculation of its harmonic spectrum, by frozen waves, found no imaginary mode at its own wavevectors.", "The remaining notes are on the crystal's structure and ground state.", "The ground state's bands, in r²SCAN+rVV10, touch or overlap only slightly, and that functional can close a real gap."]}, "run_times": {"this_property": ["r²SCAN+rVV10 finite-difference Γ-point phonons with their ground state (6 atoms, 640 k-points): 1.8 min on 16 vCPUs (Intel Xeon)."]}}